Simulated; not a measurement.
{"material": "P6/mmm LaGa₂(10-11) on R-3m Bi(0001)", "family": "joints between two conductors", "design": {"substrate": "Bi", "film": "LaGa2", "fit": 1}, "method": "One abrupt interface between two stoichiometric slabs in vacuum, at 0 K, with the film strained to the substrate. Indices are on the axes of each space group's standard setting. Each crystal was relaxed beforehand in r²SCAN+rVV10 in VASP. The learned potential PET-MAD ranked its faces and endings, and with D3 chose the arrangement, and but for magnetic metals and some other magnets set the film's thinning and inner displacements and each slab's far face, which DFT holds as they are. r²SCAN+rVV10 in our DFT code (PAW, 480 eV, dipole correction) relaxed up to 6 Å on each side of the interface, and the same atoms of each slab alone, for up to three pairs of endings. The values are those of the pair with the highest work of separation less the cost of its two cuts, which is the potential's less what the bare slabs gain in DFT.", "check_against_measurements": {"summary": "The works were compared with published values for 30 pairs. The 6 pairs of solid elements, whose values rest on estimated surface energies, were 0.27 J/m² off (root mean square), but the 24 of a metal on a carbide, nitride or boride, mostly measured as liquid drops and then raised by 28% (the median by which the solid metals' calculated surface energies exceed their liquids' measured surface tensions), were 1.3 J/m² too high on average, and their differences hardly beat predicting none (1.15 against 1.26 J/m²). The work functions of 41 faces, nearly all of elements, were 0.31 eV off, and 0.11 eV too low on average. Works between other compounds, and the distance, are unchecked. About a fifth of the library was added after this comparison: most of its magnets, ordered alloys and semimetals, every crystal of over 24 atoms, and those with Pr, Nd or a noble gas.", "properties": {"work of separation": {"bar": "missed, with an error in a change of 1.18 J/m², against a bar of 0.45 and 1.44 for predicting no change", "least_change_taken_as_resolved": "1.45 J/m²"}, "contact potential": {"bar": "missed, with an error in a change of 0.41 eV, against a bar of 0.30 and 0.82 for predicting no change", "least_change_taken_as_resolved": "0.45 eV"}}}, "warnings": ["Nothing tests how far the two crystals would react in time, or whether this interface could be grown. Other faces, endings or oxygen contents can give very different values."], "caution": "Some of these results are doubtful; see the notes after them.", "substrate": {"formula": "Bi", "space_group": "R-3m", "lattice_lengths_A": [4.524, 4.524, 12.052], "face": "(0001)", "cells_in_the_ending": 1, "outer_planes_before_relaxing": "Bi, Bi at 1.6 Å", "bare_work_function_eV": 4.14}, "film": {"formula": "LaGa2", "space_group": "P6/mmm", "lattice_lengths_A": [4.283, 4.283, 4.457], "face": "(10-11)", "cells_in_the_ending": 1, "outer_planes_before_relaxing": "Ga, La at 0.5 Å, Ga at 1.0 Å, Ga at 2.9 Å", "on_the_relaxed_bare_face": "each element's outermost atom lies at a depth of 0.0 Å for Ga and 0.3 Å for La", "note": "The lattice lengths are the unstrained crystal's, and the bare levels the strained film's.", "bare_work_function_eV": 3.69}, "fit": "5 cells of LaGa₂(10-11) on 7 of Bi(0001), with [4-51-3] along [41-50], in 124.1 Å² and 117 atoms; the film is strained by +3.2% and −3.2% in the plane and +0.2% along its normal", "values": {"work_of_separation_J_per_m2": 0.9, "shortest_distance_across_A": 2.84, "contact_potential_eV": -0.44}, "standard_errors": {}, "definitions": {"work_of_separation_J_per_m2": "The energy to part the interface into two relaxed slabs, with the film still strained.", "shortest_distance_across_A": "The shortest distance between an atom of the substrate and one of the film.", "contact_potential_eV": "The film's work function less the substrate's, on the bare faces that join."}, "search": ["the learned potential PET-MAD, with D3's dispersion, relaxed 32 placings, and has a work of separation of 1.03 J/m² for this one", "Bi ends, before relaxing and in one cell of its face, in Bi, Bi at 1.6 Å", "LaGa₂ ends, before relaxing and in one cell of its face, in Ga, La at 0.5 Å, Ga at 1.0 Å, Ga at 2.9 Å"], "other_endings": [], "bonding": "shortest distance across 2.84 Å (Ga–Bi, the film's atom first); contacts within 1.17 times their covalent radii and 0.7 Å of both atoms' shortest: Ga–Bi 5.6 per nm² at 2.84–3.12 Å, La–Bi 8.1 per nm² at 3.34–4.02 Å", "structure": {"cell_A": [[-2.262, 11.753, 0.0], [-9.047, -7.835, 0.0], [0.0, 0.0, 38.4]], "symbols": "Bi Bi Bi Bi Bi Bi Bi Bi Bi Bi Bi Bi Bi Bi Bi Bi Bi Bi Bi Bi Bi Bi Bi Bi Bi Bi Bi Bi Bi Bi Bi Bi Bi Bi Bi Bi Bi Bi Bi Bi Bi Bi Ga La Ga Ga La Ga Ga La Ga Ga La Ga Ga La Ga Ga La Ga Ga La Ga Ga La Ga Ga La Ga Ga La Ga Ga La Ga Ga La Ga Ga La Ga Ga La Ga Ga La Ga Ga La Ga Ga La Ga Ga La Ga Ga La Ga Ga La Ga Ga La Ga Ga La Ga Ga La Ga Ga La Ga Ga La Ga", "substrate_atoms": 42, "positions_from_the_learned_potential_A": [[-6.79, -1.3, 7.23], [-4.53, 0.01, 8.84], [-4.53, -2.61, 11.38], [-6.77, -1.31, 12.99], [-4.49, 7.83, 15.43], [-4.63, -2.81, 17.22], [-9.05, 2.62, 7.23], [-6.79, 3.92, 8.84], [-6.79, 1.3, 11.38], [-9.06, 2.61, 12.98], [-4.58, -0.29, 15.33], [-6.73, 1.41, 16.86], [-4.53, 2.62, 7.23], [-2.27, 3.92, 8.84], [-2.26, 1.3, 11.38], [-4.54, 2.61, 13.01], [-2.25, 11.67, 15.44], [-2.39, 1.26, 16.87], [-6.79, 6.53, 7.23], [-4.53, 7.84, 8.84], [-4.53, 5.22, 11.38], [-6.8, 6.55, 12.99], [-2.28, 3.82, 15.17], [-4.37, 5.19, 16.91], [-9.05, -5.22, 7.23], [-6.79, -3.91, 8.84], [-9.05, 5.22, 11.38], [-9.02, -5.21, 13.0], [-6.76, 4.04, 15.36], [-9.02, 5.14, 17.22], [-2.27, 6.53, 7.23], [-9.05, 0.01, 8.84], [-9.05, -2.61, 11.38], [-2.29, 6.54, 13.01], [-6.83, -4.09, 15.35], [-9.11, -2.59, 16.77], [-2.27, -1.3, 7.23], [-0.01, 0.01, 8.84], [-2.26, 9.14, 11.38], [-2.26, -1.27, 13.03], [-8.99, 0.06, 15.27], [-2.13, 9.05, 17.07], [-9.59, -3.72, 31.17], [-2.03, 6.82, 30.9], [-7.83, -2.14, 30.51], [-3.49, 5.14, 28.63], [-9.29, -3.82, 28.0], [-2.0, 6.81, 27.65], [-9.55, -1.53, 25.74], [-3.61, 5.18, 25.25], [-9.44, -3.77, 24.77], [-3.88, 7.47, 22.86], [-9.71, -1.49, 22.45], [-3.72, 5.21, 21.96], [-2.31, 4.74, 19.95], [-3.98, 7.52, 19.47], [-9.54, -1.57, 19.4], [-1.9, 0.2, 31.17], [-3.39, 2.91, 30.9], [-9.19, -6.05, 30.51], [-4.85, 1.22, 28.63], [-1.6, 0.1, 28.0], [-3.36, 2.9, 27.65], [-1.86, 2.38, 25.74], [-4.97, 1.27, 25.25], [-1.75, 0.15, 24.77], [-5.28, 3.57, 22.84], [-2.0, 2.43, 22.46], [-5.07, 1.29, 22.02], [-3.59, 0.82, 20.08], [-5.3, 3.53, 19.59], [-1.81, 2.42, 19.39], [-5.52, 8.03, 31.17], [-4.74, -1.01, 30.9], [-3.76, 9.62, 30.51], [-6.2, -2.7, 28.63], [-5.22, 7.93, 28.0], [-4.72, -1.02, 27.65], [-3.22, -1.53, 25.74], [-6.33, -2.65, 25.25], [-5.37, 7.99, 24.77], [-6.64, -0.35, 22.84], [-3.33, -1.48, 22.48], [-6.43, -2.62, 22.02], [-4.79, -3.15, 20.23], [-6.56, -0.4, 19.61], [-3.12, -1.47, 19.36], [-8.24, 0.2, 31.17], [-9.72, 2.91, 30.9], [-6.48, 1.78, 30.51], [-2.13, 9.05, 28.63], [-7.93, 0.1, 28.0], [-9.69, 2.9, 27.65], [-8.19, 2.38, 25.74], [-2.26, 9.1, 25.25], [-8.08, 0.15, 24.77], [-2.5, 11.37, 22.87], [-8.34, 2.41, 22.44], [-2.41, 9.15, 21.88], [-9.9, 0.77, 20.01], [-2.51, 11.49, 19.44], [-8.23, 2.37, 19.29], [-6.88, 4.12, 31.17], [-6.1, -4.93, 30.9], [-5.12, 5.7, 30.51], [-9.82, 5.14, 28.63], [-6.58, 4.01, 28.0], [-6.07, -4.94, 27.65], [-6.84, 6.3, 25.74], [-7.69, -6.57, 25.25], [-6.73, 4.07, 24.77], [-7.98, -4.28, 22.84], [-6.97, 6.34, 22.47], [-7.83, -6.52, 21.92], [-8.4, 4.66, 20.18], [-7.87, -4.24, 19.55], [-6.78, 6.3, 19.31]], "relaxed_positions_A": [[-6.79, -1.3, 7.23], [-4.53, 0.01, 8.84], [-4.53, -2.61, 11.38], [-6.78, -1.33, 13.01], [-4.49, 7.82, 15.38], [-4.56, -2.75, 17.15], [-9.05, 2.62, 7.23], [-6.79, 3.92, 8.84], [-6.79, 1.3, 11.38], [-9.05, 2.62, 12.97], [-4.57, -0.21, 15.24], [-6.71, 1.41, 16.85], [-4.53, 2.62, 7.23], [-2.27, 3.92, 8.84], [-2.26, 1.3, 11.38], [-4.55, 2.59, 13.02], [-2.25, 11.69, 15.46], [-2.37, 1.26, 16.85], [-6.79, 6.53, 7.23], [-4.53, 7.84, 8.84], [-4.53, 5.22, 11.38], [-6.79, 6.56, 12.97], [-2.29, 3.83, 15.14], [-4.39, 5.19, 16.89], [-9.05, -5.22, 7.23], [-6.79, -3.91, 8.84], [-9.05, 5.22, 11.38], [-9.02, -5.21, 13.0], [-6.78, 4.04, 15.35], [-8.92, 5.02, 17.41], [-2.27, 6.53, 7.23], [-9.05, 0.01, 8.84], [-9.05, -2.61, 11.38], [-2.28, 6.54, 13.0], [-6.9, -4.09, 15.51], [-9.18, -2.53, 16.76], [-2.27, -1.3, 7.23], [-0.01, 0.01, 8.84], [-2.26, 9.14, 11.38], [-2.25, -1.26, 13.04], [-9.0, 0.13, 15.26], [-2.19, 9.05, 17.03], [-9.57, -3.77, 31.25], [-2.0, 6.78, 30.98], [-7.81, -2.18, 30.59], [-3.46, 5.09, 28.71], [-9.26, -3.87, 28.08], [-1.98, 6.77, 27.73], [-9.53, -1.58, 25.82], [-3.59, 5.14, 25.33], [-9.41, -3.82, 24.85], [-3.85, 7.43, 22.93], [-9.68, -1.54, 22.49], [-3.7, 5.18, 22.02], [-2.29, 4.7, 20.04], [-3.97, 7.47, 19.51], [-9.56, -1.58, 19.41], [-1.88, 0.15, 31.25], [-3.36, 2.86, 30.98], [-9.17, -6.1, 30.59], [-4.82, 1.17, 28.71], [-1.57, 0.05, 28.08], [-3.33, 2.85, 27.73], [-1.84, 2.34, 25.82], [-4.95, 1.22, 25.33], [-1.72, 0.1, 24.85], [-5.23, 3.52, 22.93], [-1.98, 2.37, 22.49], [-5.05, 1.25, 22.06], [-3.62, 0.79, 20.09], [-5.33, 3.53, 19.63], [-1.82, 2.39, 19.39], [-5.5, 7.99, 31.25], [-4.72, -1.06, 30.98], [-3.74, 9.57, 30.59], [-6.18, -2.75, 28.71], [-5.19, 7.88, 28.08], [-4.69, -1.07, 27.73], [-3.19, -1.58, 25.82], [-6.3, -2.7, 25.33], [-5.34, 7.94, 24.85], [-6.6, -0.4, 22.93], [-3.33, -1.53, 22.5], [-6.43, -2.66, 22.05], [-4.85, -3.18, 20.23], [-6.62, -0.38, 19.67], [-3.14, -1.5, 19.36], [-8.21, 0.15, 31.25], [-9.69, 2.86, 30.98], [-6.45, 1.73, 30.59], [-2.11, 9.01, 28.71], [-7.91, 0.05, 28.08], [-9.67, 2.85, 27.73], [-8.17, 2.34, 25.82], [-2.23, 9.05, 25.33], [-8.06, 0.1, 24.85], [-2.47, 11.32, 22.96], [-8.32, 2.36, 22.5], [-2.42, 9.12, 21.92], [-9.88, 0.76, 20.09], [-2.51, 11.44, 19.47], [-8.25, 2.39, 19.31], [-6.85, 4.07, 31.25], [-6.08, -4.98, 30.98], [-5.09, 5.65, 30.59], [-9.8, 5.09, 28.71], [-6.55, 3.97, 28.08], [-6.05, -4.99, 27.73], [-6.81, 6.25, 25.82], [-7.66, -6.62, 25.33], [-6.7, 4.02, 24.85], [-7.94, -4.33, 22.94], [-6.94, 6.3, 22.52], [-7.86, -6.55, 21.97], [-8.38, 4.65, 20.33], [-7.91, -4.27, 19.56], [-6.82, 6.3, 19.27]], "largest_force_eV_per_A": 0.041}, "notes_on_the_results": {"warnings": ["Bi has few states at its Fermi level, which its faces, strain or doping can therefore move, and it's calculated without spin–orbit coupling."]}, "run_times": ["structure search with the learned potential PET-MAD and D3 (117 atoms): 85 s on 16 vCPUs (AMD EPYC).", "r²SCAN+rVV10 relaxation of a slab in our DFT code, 3 runs (42 to 117 atoms): 72 to 389 s each on 16 vCPUs (Intel Xeon).", "r²SCAN+rVV10 single point of a slab in our DFT code (117 atoms): 255 s on 60 vCPUs (Intel Xeon).", "r²SCAN+rVV10 single point of a slab in our DFT code, 2 runs (42 to 75 atoms): 71 to 207 s each on 16 vCPUs (AMD EPYC, Intel Xeon)."]}